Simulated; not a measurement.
{"formula": "Cr2CAs", "space_group": "R-3m", "property": "magnetocrystalline anisotropy and orbital moments", "method": {"name": "r²SCAN with spin–orbit coupling, in the projected form, by second variation, summed by tetrahedra", "program": "dft", "known_error": "On 20 ferromagnetic metals in our tests, given their measured structures and orders, it had the measured easy direction for 16 and the anisotropy constant within a factor of two for 10, but another order can reverse its sign. r²SCAN has no unique form for spins that can tilt. On 60 random magnets with small cells, in the DFT code but with smearing, older PAW data and coarser k-meshes, the spin–orbit part in its multicollinear form, which we trust less, differed from the projected form's by a median of 21%, and had the other sign for 6. In the projected form, second variation came within 10% of self-consistent runs for 56 of the 58 of those that had both."}, "notes": ["In the calculated order, spins are opposed in all of the Cr–Cr pairs at 2.70 Å and in none at 3.11 Å. The real crystal's pattern can be another.", "The anisotropy is for 0 K, and includes the dipolar energy. We haven't tested the orbital moments against measurements.", "The remaining notes are on the crystal's structure and ground state.", "r²SCAN puts the magnetic metals Cr, Fe and Co too low in energy beside many of their compounds, so one that has been made can seem unstable, most of all where that element is among its competing phases.", "r²SCAN can give a metal moments that are too large, or that the real one lacks, and can choose the wrong order."], "caution": "The crystal's structure or ground state is in some doubt; see the notes after the results.", "values": {"anisotropy_constant_MJ_per_m3": -0.66, "anisotropy_energy_meV_per_magnetic_atom": -0.099, "easy_plane_at_right_angles_to": "c", "direction_is_clear_of_the_k_point_error": true, "orbital_moments_μB": {"spins along c": {"Cr": -0.014, "As": 0.004}, "spins along a": {"Cr": -0.008, "As": 0.001}}}, "structure": {"cell": {"a": 3.115, "c": 17.227}, "sites": [["Cr", "6c", 0, 0, 0.275], ["C", "3a", 0, 0, 0], ["As", "3b", 0, 0, 0.5]], "relaxed_in": "r²SCAN", "starting_structure": "a calculated one from the Alexandria database"}, "ground_state": {"method": "r²SCAN", "program": "dft", "energy_above_hull_meV_per_atom": 112, "magnetic_order": "antiferromagnetic"}, "notes_on_the_results": {"notes": ["Spin–orbit coupling is added to the collinear state by second variation. In r²SCAN the spin moments within atomic spheres are Cr ±2.06, As ±0.14 μB.", "The spins lie in the plane at right angles to c. Along c they cost 0.099 meV per magnetic atom more, so K = −0.66 MJ/m³, to within about 0.01 from the k-points and how they are summed.", "In meV per magnetic atom, the energy along a less that along c is made of −0.024 from spin–orbit coupling in second variation with smearing, −0.002 from removing the smearing and −0.073 from the dipolar fields between the atoms (without a sample's shape). Half the change in each element's spin–orbit energy is Cr +0.028, C −0.001, As −0.051. That splits what two elements cause together equally between them, and would add up to the first part if second order were exact.", "Orbital moments are means over a site's atoms, projected on orthogonalised (Löwdin) atomic orbitals, in second variation, and positive where parallel to the atom's spin.", "The dipolar part is summed over the spin density of the run without spin–orbit coupling. It leaves out each atom's field on itself, taking an atom to be all the points that lie nearest to it. With touching spheres as the atoms, it would be −0.069 meV per magnetic atom, in place of −0.073.", "In its projected form, r²SCAN sees the spin density only along the direction that is being tested, so a tilt of the spins away from that direction has no exchange field.", "The finest k-mesh has 3,456 points. The directions' energies are summed on it by tetrahedra, which have no smearing but converge more slowly with the k-mesh. The density, the spin and orbital moments and the elements' shares have a Gaussian smearing of 0.1 eV. The PAW data and the cutoff, of 528 eV, are the defaults of the DFT code.", "The remaining notes are on the crystal's structure and ground state.", "Another structure of this formula, one built by analogy with a form of V₂CAs, in space group P6_3/mmc, lies 41 meV per atom below the crystal."]}, "run_times": {"this_property": ["r²SCAN single point (8 atoms, 432 k-points, spin-polarised): 12 s on 4 vCPUs (Intel Xeon).", "NumPy and SciPy, dipolar sum over the spin density: 3 s on 4 vCPUs (Intel Xeon).", "r²SCAN single point with force-theorem magnetic anisotropy, continued from the converged state (8 atoms, 432 k-points, 3,456-point k-mesh for the non-self-consistent bands, spin-polarised): 1.9 min on 4 vCPUs (Intel Xeon).", "Together these used 8.6 vCPU-minutes."]}}